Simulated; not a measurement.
{"formula": "Ga2Al3", "space_group": "R-3m", "property": "electric field gradients and quadrupole couplings", "method": {"name": "r²SCAN", "program": "dft", "known_error": "In our tests on 74 crystals, 83 quadrupole couplings of various elements lay typically 10% from the measured ones, and within 25% four times in five, though small ones can be far off."}, "notes": ["The gradients are for atoms at rest. Vzz is the tensor's principal value of largest size. A coupling is the size of eQVzz/h, for the isotope's tabulated quadrupole moment Q (Stone, IAEA, INDC(NDS)-0833, 2021). A site's number counts its element's sites in the structure's order."], "caution": "Some of these results are doubtful; see the notes after them.", "values": {"sites": {"Ga": {"Vzz_1e21_V_per_m2": -2.83, "asymmetry": 0.0, "isotope": "69Ga", "quadrupole_coupling_size_MHz": 11.7, "highest_NQR_line_MHz": 5.85}, "Al1": {"Vzz_1e21_V_per_m2": 0.71, "asymmetry": 0.0, "Vzz_axis": "along c", "isotope": "27Al", "quadrupole_coupling_size_MHz": 2.51, "highest_NQR_line_MHz": 0.753}, "Al2": {"Vzz_1e21_V_per_m2": 0.38, "asymmetry": 0.0, "Vzz_axis": "along c", "isotope": "27Al", "quadrupole_coupling_size_MHz": 1.33, "highest_NQR_line_MHz": 0.4}}}, "structure": {"cell": {"a": 2.865, "c": 34.611}, "sites": [["Ga", "6c", 0, 0, 0.4002], ["Al", "3a", 0, 0, 0], ["Al", "6c", 0, 0, 0.1996]], "relaxed_in": "r²SCAN", "starting_structure": "a calculated one from the Alexandria database"}, "ground_state": {"method": "r²SCAN", "program": "dft", "energy_above_hull_meV_per_atom": 73, "magnetic_order": "none"}, "notes_on_the_results": {"notes": ["At Al2, a coarser mesh of k-points changes the gradient by 8%.", "By Löwdin's projections, Al1's p orbital along the axis of Vzz holds 0.61 electrons, and the two across it 0.65 each on average; Al2's p orbital along the axis of Vzz holds 0.64 electrons, and the two across it 0.67 each on average. These counts move charge from anions to cations, so they compare only between sites with like neighbours, and to about 0.03 electron. In our tests an imbalance of under 0.2 electron followed the gradient poorly.", "At Ga, a coarser mesh of k-points may change the gradient by up to a quarter, or by 0.04 × 10²¹ V/m² where it is small."]}, "run_times": {"this_property": ["r²SCAN single point with electric field gradients (5 atoms, 5,488 k-points): 11 s on 16 vCPUs (Intel Xeon).", "r²SCAN single point with electric field gradients (5 atoms, 2,450 k-points): 15 s on 4 vCPUs (AMD EPYC).", "r²SCAN single point (5 atoms, 1,323 k-points): 9 s on 4 vCPUs (AMD EPYC).", "Together these used 4.5 vCPU-minutes."]}}